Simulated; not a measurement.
{"formula": "SrCaFe(PO4)2", "space_group": "P-1", "property": "Bader charges", "method": {"name": "r²SCAN+U (U = 2.5 eV on Fe), with Bader's analysis of the density", "program": "our DFT code", "known_error": "In our tests on over 100 crystals, our DFT code's and VASP's mean charges of an element differed by 0.01 e in the median, and by about 0.3 e at most, in perchlorates, where our DFT code's match a calculation with all the electrons."}, "notes": ["A Bader charge is not an oxidation state: in a salt it's usually smaller, and in an alloy it also counts how the atoms share the space.", "Our own script averages the atoms' charges, and gives any maximum of the density on a bond between two like atoms of a non-metal or metalloid to those atoms.", "The remaining notes are on the crystal's structure and ground state.", "In our tests on oxides, the gap in r²SCAN with a U missed measured ones by 0.5 eV on average, and was about as often too wide as too narrow.", "r²SCAN+U can choose the wrong magnetic order, or give one to a crystal that really has none."], "caution": "The crystal's structure or ground state is in some doubt; see the notes after the results.", "values": {"mean_charges_e": {"Sr": 1.71, "Ca": 1.63, "Fe": 1.51, "P": 3.86, "O": -1.57}, "mean_basin_volumes_Å3": {"Sr": 17.3, "Ca": 11.7, "Fe": 10.2, "P": 2.8, "O": 15.0}}, "structure": {"cell": {"a": 5.628, "b": 6.863, "c": 9.485, "alpha": 109.29, "beta": 101.3, "gamma": 98.47}, "sites": [["Sr", "2i", 0.2336, 0.1928, 0.438], ["Ca", "2i", 0.4858, 0.5826, 0.8378], ["Fe", "2i", 0.1296, 0.8405, 0.0582], ["P", "2i", 0.1164, 0.5843, 0.2813], ["P", "2i", 0.3398, 0.0362, 0.797], ["O", "2i", 0.079, 0.4166, 0.1155], ["O", "2i", 0.1104, 0.4573, 0.658], ["O", "2i", 0.128, 0.963, 0.865], ["O", "2i", 0.1589, 0.8035, 0.2702], ["O", "2i", 0.2384, 0.001, 0.628], ["O", "2i", 0.353, 0.5547, 0.3785], ["O", "2i", 0.4534, 0.0906, 0.1864], ["O", "2i", 0.4706, 0.271, 0.8999]], "relaxed_in": "r²SCAN+U (U = 2.5 eV on Fe)", "starting_structure": "a calculated one from the Materials Project"}, "ground_state": {"method": "r²SCAN+U", "program": "our DFT code", "energy_above_hull_meV_per_atom": 15, "magnetic_order": "antiferromagnetic"}, "notes_on_the_results": {"notes": ["The remaining notes are on the crystal's structure and ground state.", "The lowest calculated mixture of competing phases rests on the fitted energy of Fe, with which that metal's compounds are usually off by 0.1 eV for each of its atoms, and seldom by over 0.3. Alloys and other metal-rich compounds of Fe are left out in r²SCAN+U, and one of them might lower the mixture."]}, "run_times": {"this_property": ["Our DFT code, r²SCAN+U single point with Bader charges (52 atoms, 80 k-points, spin-polarised): 2.3 min on 16 vCPUs (AMD EPYC)."]}}